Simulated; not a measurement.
{"formula": "C", "space_group": "P6_3/mmc", "property": "dilute substitutional solute", "of": {"solute": "Au"}, "method": {"name": "r²SCAN+rVV10 supercell, relaxed in a fixed cell and corrected for its strain", "program": "dft", "known_error": "In pure non-magnetic metals, plain r²SCAN missed 22 measured heats of solution by 0.13 eV on average and up to 0.5, 32 changes of volume by 0.6 Å³ and up to 3.8, with transition metals' the worst, and 18 bindings with a vacancy by 0.07 eV and up to 0.2, and all three heats at saturation were 0.3 to 0.7 eV too high."}, "notes": ["One atom of Au took the place of one of C in a supercell of 80 atoms that repeats every 9.3 Å, and the atoms were relaxed in the fixed cell. Each of two unlike sites was calculated.", "No site between the atoms was calculated. Each relaxation kept its starting symmetry, so a lower form with less would have been missed. Zero-point motion and the entropy of vibrations are left out.", "An element's sites are numbered in the order in which the structure lists them."], "caution": "Some of these results are doubtful; see the notes after them.", "values": {"heat_of_solution_from_its_element_eV": null, "heat_of_solution_at_saturation_eV": null, "change_of_volume_Å3_per_solute_atom": null, "strongest_binding_with_a_neighbouring_vacancy_eV": null}, "structure": {"cell": {"a": 2.455, "c": 6.679}, "sites": [["C", "2b", 0, 0, 0.25], ["C", "2c", "1/3", "2/3", 0.25]], "relaxed_in": "r²SCAN+rVV10", "starting_structure": "a measured one from the Crystallography Open Database"}, "ground_state": {"method": "r²SCAN+rVV10", "program": "dft", "energy_above_hull_meV_per_atom": 0, "magnetic_order": "none"}, "notes_on_the_results": {"notes": ["With the Au on C2, a check fails. The electrons or holes that it frees crowd the bands of so small a supercell, which can make its energy far too high. So the numbers below are only as calculated, and none counts as a value.", "Its heat of solution on C1 is 8.92 eV, counted from fcc Au (space group Fm-3m). It would be 9.04 eV on C2. None of the compounds of Au that were calculated would form first, so the heat at saturation is the same. The higher that is, the less dissolves.", "Relaxing moves the nearest atoms: 3 C by 0.13 Å outwards on average. By the cell's stress and the host's bulk modulus, each atom of Au would swell the crystal by 6.6 Å³, or 76% of a mean atom's volume. For the fixed cell's strain, 0.04 eV has been taken off its energy there. For so large a misfit, larger cells changed the heats by up to 0.2 eV in our tests. No moment was put on the solute.", "Its binding energy with a vacancy of C2 at 1.42 Å is 10.16 eV, so they attract. There the Au moves 0.67 Å towards the empty site, which is 48% of the way. That is counted from the solute and the vacancy in cells of their own, with every cell corrected for its strain.", "Only the neutral solute was calculated. The host's bands only touch or overlap slightly, so the real crystal may have a gap, and a charged solute may then cost less.", "The remaining notes are on the crystal's structure and ground state.", "The ground state's bands, in r²SCAN+rVV10, touch or overlap only slightly, and that functional can close a real gap."]}, "run_times": {"this_property": ["Choice of a supercell: 2 s on 16 vCPUs (Intel Xeon).", "r²SCAN+rVV10 single point, 7 runs: from 12 s (4 atoms, 4,800 k-points) to 3.4 min (80 atoms, 240 k-points) on 16 vCPUs (AMD EPYC), summing to 13 min.", "r²SCAN+rVV10 relaxation in a fixed cell, 8 runs (3×3×3 k-mesh): from 40 s (80 atoms, 8 steps) to 1.8 min (79 atoms, 19 steps) on 16 vCPUs (AMD EPYC), summing to 8.9 min.", "Together these used 5.8 vCPU-hours.", "Its runs, timed or not, include those on the perfect crystal, but not any shared ones behind its elements' energies and its competing phases."]}}